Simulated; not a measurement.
{"formula": "Mg2Mo3O8", "space_group": "P6_3mc", "property": "point defect", "of": {"defect": "Mo vacancy"}, "method": {"name": "r²SCAN supercell at one k-point, searched from several starting structures in PBEsol, corrected for its size, and set against HSE06's band edges", "program": "VASP 6.6.1, with our DFT code for the band edges and the permittivity, and pydefect 0.10.1 for the correction", "known_error": "This sort of defect wasn't checked systematically, but donors' levels deeper than 0.1 eV were 0.4 eV from measured ones on average, and anion vacancies' 0.6 eV; formation energies were 0.5 eV off for Schottky and Frenkel pairs, nearly all in halides, and a like calculation of neutral oxygen vacancies was 0.8 eV off."}, "notes": ["Charges from +2 to −4 were calculated, in a supercell of 78 atoms whose images lie 9.9 Å apart. There, at one mean-value k-point, away from Γ, VASP relaxed 58 defect structures with PBEsol, and then, with r²SCAN, the best at each charge that the defect held. A relaxation stops, often at its first step in the second functional, once it is predicted to gain under 4 meV more in the first or 8 meV in the second, and that gain is counted. One that runs out of steps may have up to 50 meV left. The size correction (after Kumagai and Oba) uses a static permittivity of 6.8 to 13.8 by axis.", "O₂ is taken as no richer than at 1000 K and 1 bar, and all else is at 0 K.", "The remaining notes are on the crystal's structure and ground state.", "The gap in r²SCAN is typically 20 to 30% too narrow, by our tests."], "caution": "Some of these results are doubtful; see the notes after them.", "structure": {"cell": {"a": 5.754, "c": 9.923}, "sites": [["Mg", "2b", "1/3", "2/3", 0], ["Mg", "2b", "1/3", "2/3", 0.4355], ["Mo", "6c", 0.1455, 0.8545, 0.6968], ["O", "2a", 0, 0, 0.0543], ["O", "2b", "1/3", "2/3", 0.8024], ["O", "6c", 0.1674, 0.8326, 0.3138], ["O", "6c", 0.4875, 0.5125, 0.5806]], "relaxed_in": "r²SCAN", "starting_structure": "a measured one from the Crystallography Open Database"}, "values": {"host_band_gap_eV": 2.98, "stable_charges": [2, 1, 0, -1, -2], "transition_levels": [{"charges": "+2/+1", "above_valence_band_eV": 0.71, "below_conduction_band_eV": 2.27}, {"charges": "+1/0", "above_valence_band_eV": 1.14, "below_conduction_band_eV": 1.84}, {"charges": "0/-1", "above_valence_band_eV": 1.72, "below_conduction_band_eV": 1.26}, {"charges": "-1/-2", "above_valence_band_eV": 2.15, "below_conduction_band_eV": 0.84}], "formation_energy_with_fermi_level_at_valence_band_top_eV": {"+2": 0.42, "+1": 1.13, "0": 2.27, "-1": 3.99, "-2": 6.14}, "formation_energy_with_fermi_level_in_mid_gap_eV": 2.27, "growth_for_these_energies": {"favours_the_defect": "most", "chemical_potentials_from_elements_at_0_K_eV": {"Mo": -1.72}, "in_equilibrium_with": ["solid MgMoO₄ from the Materials Project"]}, "opposite_growth": {"chemical_potentials_from_elements_at_0_K_eV": {"Mo": 0.0}, "in_equilibrium_with": ["elemental Mo"], "adds_to_formation_energy_eV": 1.72}, "unpaired_electrons": {"+2": 0, "+1": 1, "0": 0, "-1": 1, "-2": 0}, "capture_of_a_carrier": {"charge_before": -1, "captures": "hole", "zero_phonon_line_eV": 1.72, "relaxation_energy_eV": 0.6, "mean_phonon_energy_meV": 56, "huang_rhys_factor": 10.7, "classical_barrier_to_nonradiative_capture_eV": 0.53, "emission_peak_if_radiative_eV": 1.12, "emission_width_at_300_K_eV": 0.48}}, "ground_state": {"method": "r²SCAN", "program": "our DFT code", "energy_above_hull_meV_per_atom": 0, "magnetic_order": "none"}, "notes_on_the_results": {"notes": ["Aligned by the mean electrostatic potential, HSE06's valence-band top lies 0.58 eV below r²SCAN's, and its conduction-band bottom 0.41 eV above r²SCAN's, whose gap is 1.99 eV with the supercell's settings. Unless it is said below, a deep level stays put while those edges move, so its depth changes by that edge's shift.", "At a charge of −2, its 6 nearest O (at first 1.95 to 2.15 Å away) move by up to 0.2 Å outwards and 0.1 Å inwards. At a charge of −1, with one unpaired electron and 47% of the atoms' spin on one Mo, its 6 nearest O (at first 1.95 to 2.15 Å away) move by up to 0.2 Å outwards and 0.1 Å inwards. At a charge of 0, its 6 nearest O (at first 1.95 to 2.15 Å away) move by up to 0.3 Å outwards and 0.1 Å inwards. At a charge of +1, with one unpaired electron and 71% of the atoms' spin on two Mo, its 6 nearest O (at first 1.95 to 2.15 Å away) move by up to 0.2 Å outwards and 0.1 Å inwards. At a charge of +2, its 6 nearest O (at first 1.95 to 2.15 Å away) move by up to 0.2 Å outwards and 0.1 Å inwards.", "At a charge of −1 the defect can capture a hole from the valence-band top, which frees 1.72 eV. The atoms then move, by 1.6 amu^½ Å in mass-weighted distance, and give 0.60 eV to phonons, so the emission peaks at 1.12 eV. Of that relaxation, 0.17 eV is the correction for the cell's size, mostly for the ions' polarisation beyond it. The motion and its forces are only those within the cell. By the forces that set off that motion, the phonons' mean energy is 56 meV, and so the Huang–Rhys factor is 11. That makes the band 0.43 eV wide at half its height in the cold, and 0.48 eV at 300 K. The two states' parabolas cross 0.53 eV up, which is the classical barrier to capture without light. Any error in HSE06's gap passes into these energies. Stiff modes rule the phonons' mean energy, so the Huang–Rhys factor is a lower bound. The hole is taken from its band's edge, though by this method it first traps itself in this crystal, by 0.61 eV, which would lower the zero-phonon line by as much. In our tests in GaN, this method's emission peaks were 0.15 to 0.9 eV too low.", "At a charge of −2 or above, the vacancy's holes can bond the anions around it in many ways. So further starting structures brought those anions together, or moved one towards the empty site. The most promising new structures, if any, were also relaxed in r²SCAN, and count where it finds them clearly lower. A still lower one isn't ruled out. Not every starting structure settled in the search for a distortion that traps a hole at a charge of −2, so a lower state at a charge of −1 may have been missed.", "These further numbers aren't settled. At a charge of −1 the search for a trapped hole found one that is bound by 2.01 eV, but its level reached the gap's other edge, where this method can't follow it. The distortion that traps the hole costs 0.51 eV, so that its light would peak at 0.46 eV.", "By this method, the last hole at a charge of +2 is bound hardly more deeply, if at all, than one that traps itself in the perfect crystal, which gains 0.61 eV with its self-interaction avoided. So it may belong or pass to the host, and that charge may not be stable. In such a compound of Mo, HSE06's gap may be too wide as well as too narrow, and the levels' depths err with it. The edges' error also passes into the formation energies of charged states, and of those with a shallow or localised carrier."]}, "run_times": {"this_property": ["Our DFT code, r²SCAN single point (26 atoms, 48 k-points): 14 s on 4 vCPUs (Intel Xeon).", "Our DFT code, HSE06 single point with band energies (26 atoms, 48 k-points, bands at 1 k-point): 59 s on 16 vCPUs (AMD EPYC).", "Our DFT code, r²SCAN single point with band energies (26 atoms, 75 k-points, bands at 4 k-points): 21 s on 4 vCPUs (Intel Xeon).", "Our DFT code, r²SCAN DFPT Γ-point phonons, permittivity and Born charges with their ground state (26 atoms, 75 k-points, further k-points of its own for the field's response): 3.0 min on 16 vCPUs (Intel Xeon).", "pydefect, finite-size charge corrections, 54 runs: 2 to 5 s each on 4 vCPUs, summing to 2.2 min.", "Its runs, timed or not, include those on the perfect crystal, and any on an element, but not those behind its hull of competing phases."]}}